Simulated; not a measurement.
{"formula": "BaZn2In2", "space_group": "P4/nmm", "property": "plasma frequency and Fermi velocity", "method": {"name": "r²SCAN", "program": "The DFT code and BoltzTraP2 26.3.1", "known_error": "In our tests on 28 metals, its plasma frequencies missed the measured ones by 13% in the median and were mostly too high, most of all in the magnets Fe and FeSn, at 1.7 and 2.6 times the measured."}, "notes": ["BoltzTraP2 interpolated the bands from 1350 irreducible k-points. The sums over the Fermi surface are at 300 K, without spin–orbit coupling. The plasma frequency is Drude's, unscreened. All electrons are taken to have one mean free path λ, which isn't calculated. Correlations that make electrons heavier are left out."], "caution": "The crystal's structure or ground state is in some doubt; see the notes after the results.", "values": {"plasma_frequency_eV": 5.25, "rms_fermi_velocity_1e5_m_per_s": 8.14, "resistivity_times_mean_free_path_1e-16_ohm_m2": 15.0, "lowest_plasma_frequency_eV": 4.65, "highest_plasma_frequency_eV": 5.52, "resistivity_times_mean_free_path_along_best_axis_1e-16_ohm_m2": 13.4, "resistivity_times_mean_free_path_along_worst_axis_1e-16_ohm_m2": 19.8}, "structure": {"origin_choice": 2, "cell": {"a": 4.711, "c": 11.489}, "sites": [["Ba", "2c", 0.25, 0.25, 0.2439], ["Zn", "2a", 0.75, 0.25, 0], ["Zn", "2c", 0.25, 0.25, 0.6363], ["In", "2b", 0.75, 0.25, 0.5], ["In", "2c", 0.25, 0.25, 0.8752]], "relaxed_in": "r²SCAN", "starting_structure": "a calculated one from the Open Quantum Materials Database"}, "ground_state": {"method": "r²SCAN", "program": "dft", "energy_above_hull_meV_per_atom": 49, "magnetic_order": "none"}, "notes_on_the_results": {"notes": ["The plasma frequency is 5.52 eV in the ab plane and 4.65 along c, with a root mean square of 5.25. On their own k-mesh, these sums have 0.41 states per eV and atom at the Fermi level.", "The resistivity times λ is 13.4 × 10⁻¹⁶ Ω m² in the ab plane and 19.8 along c, with a harmonic mean of 15.0.", "The remaining notes are on the crystal's structure and ground state.", "Another structure of this formula, one from OQMD in space group I4/mmm, lies 13 meV per atom below the crystal."]}, "run_times": {"this_property": ["r²SCAN single point with band energies (10 atoms, 196 k-points, bands at 40 k-points): 16 s on 4 vCPUs (AMD EPYC).", "r²SCAN single point with band energies, 8 runs (10 atoms, 196 k-points): from 9 s (bands at 320 k-points) to 34 s (bands at 1,350 k-points) on 16 vCPUs, summing to 2.2 min.", "BoltzTraP2, band interpolation and Boltzmann transport, 5 runs (10 atoms, 6 bands): from 6 s (40 irreducible k-points) to 16 s (1,350 irreducible k-points) on 4 vCPUs (Intel Xeon), summing to 46 s.", "Together these used 39 vCPU-minutes."]}}